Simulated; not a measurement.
{"formula": "TiW3", "space_group": "Fm-3m", "property": "vacancy", "of": {"defect": "W vacancy", "site": ["W", "8c", 0.25, 0.25, 0.25], "charge": 0}, "method": {"name": "r²SCAN supercell, relaxed in a fixed cell", "program": "dft", "known_error": "In 25 pure metals the vacancy's energy was 0.3 eV from the measured one on average and up to 1.1 eV off; no alloy or metallic compound was checked, and of magnetic compounds only two oxides, whose O vacancies were 0.3 and 0.9 eV too high."}, "notes": ["It is in a supercell of 64 atoms that repeats every 10.9 Å.", "In the compound the chemical potential of W is at most its element's, and wherever it is lower, the vacancy costs less by as much.", "An element's sites are numbered in the order in which the structure lists them.", "The values leave out spin–orbit coupling."], "caution": "The crystal's structure or ground state is in some doubt; see the notes after the results.", "structure": {"cell": {"a": 6.32}, "sites": [["Ti", "4a", 0, 0, 0], ["W", "4b", 0.5, 0.5, 0.5], ["W", "8c", 0.25, 0.25, 0.25]], "relaxed_in": "r²SCAN", "starting_structure": "an ordered model of a disordered alloy, made by putting other elements into a structure from the Materials Project or the Crystallography Open Database and relaxing it with the learned potential PET-OMat"}, "values": {"formation_energy_with_its_atom_put_in_its_element_eV": 3.41, "the_same_with_no_atom_moved_eV": 3.65, "element_as": "bcc W (space group Im-3m)", "change_of_net_moment_muB": 0.0}, "ground_state": {"method": "r²SCAN", "program": "dft", "energy_above_hull_meV_per_atom": 35, "magnetic_order": "none"}, "notes_on_the_results": {"notes": ["Of the sites that DFT relaxed, the cheapest is W2.", "Relaxing moves the nearest atoms: 4 Ti by 0.14 Å inwards on average; 10 W by 0.01 Å outwards on average.", "A learned potential (PET-OMat) gave DFT its first guess, and found no other low minimum by pushing the atoms around this vacancy. A further site was relaxed only with that potential, which puts W1 higher, though it can misrank them.", "The remaining notes are on the crystal's structure and ground state.", "Another structure of this formula, one built by analogy with a form of TiMo₃, in space group Immm, lies 12 meV per atom below the crystal."]}, "run_times": {"this_property": ["The learned potential PET-OMat, relaxations of a supercell with a vacancy (63 atoms, 2 defect positions): 23 s on 16 vCPUs (Intel Xeon).", "r²SCAN relaxation in a fixed cell, 2 runs (3×3×3 k-mesh): 39 s (64 atoms, 4 steps) and 44 s (63 atoms, 5 steps) on 16 vCPUs (AMD EPYC).", "r²SCAN single point, 4 runs (63 atoms): from 26 s (3×3×3 k-mesh) to 70 s (3×3×3 k-mesh, spin-polarised) on 16 vCPUs (AMD EPYC), summing to 3.7 min.", "r²SCAN single point, 2 runs (4 atoms): 5 s (432 k-points) and 8 s (3,456 k-points) on 4 vCPUs (AMD EPYC).", "Together these used 88 vCPU-minutes.", "Its runs, timed or not, include those on the perfect crystal, but not any shared ones behind its element's energy."]}}